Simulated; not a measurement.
{"formula": "Ba2InAsO", "space_group": "P2_1/m", "property": "Bader charges", "method": {"name": "r²SCAN+rVV10, with Bader's analysis of the density", "program": "our DFT code", "known_error": "In our tests on over 100 crystals, our DFT code's and VASP's mean charges of an element differed by 0.01 e in the median, and by about 0.3 e at most, in perchlorates, where our DFT code's match a calculation with all the electrons."}, "notes": ["Sites are numbered by element in the order of the structure's list, and are given only where an element's atoms differ by 0.05 e or more.", "A Bader charge is not an oxidation state: in a salt it's usually smaller, and in an alloy it also counts how the atoms share the space.", "Our own script averages the atoms' charges, and gives any maximum of the density on a bond between two like atoms of a non-metal or metalloid to those atoms.", "The remaining notes are on the crystal's structure and ground state.", "The gap of an oxide of Zn, Cd, In or tetravalent Sn in r²SCAN+rVV10 is often half the real one."], "structure": {"cell": {"a": 6.993, "b": 4.378, "c": 9.621, "beta": 103.62}, "sites": [["Ba", "2e", 0.2108, 0.25, 0.4734], ["Ba", "2e", 0.2253, 0.25, 0.8832], ["In", "2e", 0.7291, 0.25, 0.8179], ["As", "2e", 0.5257, 0.25, 0.2682], ["O", "2e", 0.9296, 0.25, 0.6622]], "relaxed_in": "r²SCAN+rVV10", "starting_structure": "a calculated one from the Alexandria database"}, "values": {"mean_charges_e": {"Ba": 1.37, "In": 0.16, "As": -1.48, "O": -1.41}, "charges_of_unlike_sites_e": {"Ba1": 1.42, "Ba2": 1.31}, "mean_basin_volumes_Å3": {"Ba": 28.1, "In": 31.1, "As": 38.0, "O": 17.8}}, "ground_state": {"method": "r²SCAN+rVV10", "program": "our DFT code", "energy_above_hull_meV_per_atom": 71, "magnetic_order": "none"}, "run_times": {"this_property": ["Our DFT code, r²SCAN+rVV10 single point with Bader charges (10 atoms, 140 k-points): 13 s on 16 vCPUs (AMD EPYC)."]}}